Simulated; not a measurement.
{"formula": "Sc2AuSe", "space_group": "Cmcm", "property": "Mössbauer parameters", "of": {"nucleus": "197Au"}, "method": {"name": "r²SCAN", "program": "dft", "known_error": "Those of linear gold(I) were 11 to 38% too small, and those of square-planar gold(III) up to 1.9 mm/s off, most of all where the measured one is near zero."}, "notes": ["Spin–orbit coupling is left out, which can move the gradients at and beside Au. In our tests it moved some heavy elements' by next to nothing, and Bi's in Bi₂Se₃ by over half.", "The line was fitted to shifts from −1.47 to +2.45 mm/s, so one outside that range may be further off."], "structure": {"cell": {"a": 3.753, "b": 21.577, "c": 4.043}, "sites": [["Sc", "4c", 0, 0.066, 0.25], ["Sc", "4c", 0, 0.3221, 0.25], ["Au", "4c", 0, 0.4523, 0.25], ["Se", "4c", 0, 0.1927, 0.25]], "relaxed_in": "r²SCAN", "starting_structure": "a calculated one from the Alexandria database"}, "values": {"sites": {"Au": {"isomer_shift_mm_per_s": null, "quadrupole_splitting_mm_per_s": -2.82, "Vzz_1e21_V_per_m2": -24.5, "asymmetry": 0.73, "Vzz_axis": "along b (towards a neighbouring Sc)"}}}, "ground_state": {"method": "r²SCAN", "program": "dft", "energy_above_hull_meV_per_atom": 4, "magnetic_order": "none"}, "notes_on_the_results": {"notes": ["The parameters are for atoms at rest. Velocities are for the γ ray of 77.3 keV. The splitting has the sign of eQVzz, for the ground level's tabulated quadrupole moment Q of +547 mb (Stone, IAEA, INDC(NDS)-0833, 2021).", "At Au the isomer shift comes out as +6.55 mm/s.", "By Löwdin's projections in the DFT code, Au's d orbitals hold 9.55 electrons, and dxy + dx²−y² − (dxz + dyz)/2 − dz² is +0.01, with z along the axis of Vzz. These counts move charge from anions to cations, so they compare only between sites with like neighbours, and to about 0.03 electron. A positive imbalance makes Vzz more positive, but uneven p orbitals, which aren't counted, often outweigh it.", "The isomer shift is against a source in Pt, from the density at the nucleus by a straight line that is fitted to the measured shifts of 12 sites. It misses those by nearly a fifth of their range, so the shift isn't given as a value."]}, "run_times": {"this_property": ["r²SCAN single point with electric field gradients (8 atoms, 2,500 k-points): 2.2 min on 4 vCPUs (Intel Xeon).", "r²SCAN single point with electric field gradients on a coarser k-mesh as a check (8 atoms, 1,404 k-points): 99 s on 4 vCPUs (Intel Xeon).", "r²SCAN single point (8 atoms, 540 k-points): 33 s on 4 vCPUs (AMD EPYC).", "Together these used 18 vCPU-minutes."]}}